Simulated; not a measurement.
{"formula": "LiOsF6", "space_group": "R-3", "property": "phonon spectrum", "method": {"name": "harmonic phonons by finite displacements in r²SCAN", "program": "The DFT code for the forces and phonopy 4.13 for the interpolation, with our own scripts for the force constants and sums", "known_error": "In our tests of r²SCAN on magnetic insulators, mostly with a U, the highest optical frequency at Γ, without any longitudinal shift, was typically 1% from the measured one and at worst 35% (17 crystals), and the entropy, which lacks the spins' part, up to 22% too low (4)."}, "notes": ["The force constants are from frozen waves at 8 distinct wavevectors, on a superlattice that is at least 10 Å across.", "Its magnetic state has less symmetry than its space group, as has any distortion that comes with it, which can split modes, and where it makes two kinds of one named point, the softer is listed.", "The LO–TO splitting is from Born charges and ε∞ found by perturbation theory with PBEsol+U, on the crystal as relaxed in PBEsol+U, with a U of 2.5 eV on Os, so the longitudinal modes and the highest frequency are less sure than the rest.", "The optical frequencies at Γ are without the shift of the longitudinal modes.", "The sums over the modes are given whether or not the crystal survives to each temperature, and leave out anharmonicity, thermal expansion and the spins' part.", "An instability between the calculated wavevectors could be missed, as could a weak one to a uniform strain.", "The Debye temperature is that of a Debye spectrum with the same mean frequency, and can lie far from the usual one, which rests on the sound waves.", "The dispersion's lines are in the reciprocal axes of the conventional cell, and run from Γ up to the wave that doubles the primitive cell. A point with * is interpolated, which is least sure for the lowest branches, and can make a real mode imaginary. At ζ = 0 the longitudinal modes have their shift for that direction. The moments make some equivalent directions unlike. Each line is only one of those, and its indices don't say which.", "Wavevectors q are in the reciprocal axes of the conventional cell.", "The values leave out spin–orbit coupling.", "The remaining notes are on the crystal's structure and ground state.", "With spin–orbit coupling a gap in r²SCAN is usually too narrow, so it needn't be nearer the real one than the gap without.", "The magnetic orders were compared without spin–orbit coupling, which is strong on Os, and can change which is lowest.", "r²SCAN can choose the wrong magnetic order, or give one to a crystal that really has none."], "caution": "The crystal's structure or ground state is in some doubt; see the notes after the results.", "values": {"has_imaginary_modes": false, "highest_frequency_cm-1": 696, "optical_frequencies_at_gamma_cm-1": [103, 103, 144, 209, 210, 232, 251, 254, 254, 254, 255, 258, 311, 311, 313, 606, 606, 610, 610, 617, 690], "highest_longitudinal_frequency_at_gamma_cm-1": 695, "frequencies_at_zone_boundary_cm-1": {"q = (0, 1/2, 1)": [56, 57, 81, 105, 116, 124, 208, 215, 222, 228, 239, 241, 257, 260, 264, 317, 322, 333, 606, 622, 624, 637, 649, 684], "q = (0, 0, 3/2)": [58, 58, 87, 101, 101, 132, 220, 220, 234, 235, 236, 237, 265, 265, 276, 315, 315, 401, 599, 599, 612, 613, 689, 696], "q = (1/2, 0, 1/2)": [60, 64, 87, 92, 108, 112, 209, 224, 224, 234, 234, 252, 259, 277, 281, 315, 319, 384, 600, 604, 612, 617, 683, 689]}, "dispersion_cm-1": {"(ζ, 0, 0)": {"ζ = 0": [0, 0, 0, 103, 103, 144, 209, 211, 232, 251, 254, 254, 255, 258, 265, 311, 313, 390, 606, 606, 610, 617, 690, 691], "ζ = 3/8*": [45, 54, 71, 100, 111, 118, 212, 216, 228, 230, 239, 254, 259, 269, 274, 317, 321, 375, 603, 607, 614, 619, 680, 691], "ζ = 3/4*": [53, 64, 79, 100, 108, 126, 212, 222, 229, 232, 236, 250, 254, 269, 274, 310, 331, 370, 598, 605, 610, 632, 680, 687], "ζ = 9/8*": [46, 57, 75, 102, 104, 133, 214, 220, 231, 234, 241, 246, 261, 265, 271, 314, 318, 387, 600, 606, 612, 618, 688, 691], "ζ = 3/2": [56, 57, 81, 105, 116, 124, 208, 215, 222, 228, 239, 241, 257, 260, 264, 317, 322, 333, 606, 622, 624, 637, 649, 684]}, "(ζ, ζ, 0)": {"ζ = 0": [0, 0, 0, 103, 103, 144, 209, 211, 232, 251, 254, 254, 255, 258, 265, 311, 313, 390, 606, 606, 610, 617, 690, 691], "ζ = 1/6*": [28, 46, 58, 101, 108, 126, 212, 216, 227, 234, 247, 250, 259, 265, 275, 312, 324, 379, 602, 606, 614, 618, 683, 692], "ζ = 1/4*": [47, 64, 78, 102, 110, 112, 212, 217, 219, 234, 243, 249, 262, 264, 276, 311, 330, 365, 600, 606, 615, 627, 676, 690], "ζ = 1/3*": [63, 69, 79, 105, 110, 112, 213, 214, 218, 237, 239, 247, 259, 263, 274, 312, 332, 347, 599, 610, 618, 637, 664, 687], "ζ = 1/2": [56, 57, 81, 105, 116, 124, 208, 215, 222, 228, 239, 241, 257, 260, 264, 317, 322, 333, 606, 622, 624, 637, 649, 684]}, "(0, 0, ζ)": {"ζ = 0": [0, 0, 0, 103, 103, 144, 209, 210, 233, 254, 254, 254, 255, 258, 266, 311, 311, 401, 606, 606, 610, 610, 690, 695], "ζ = 3/8*": [21, 21, 32, 103, 103, 142, 210, 211, 233, 249, 249, 254, 259, 259, 269, 312, 312, 401, 603, 603, 612, 612, 690, 695], "ζ = 3/4*": [40, 40, 60, 102, 103, 139, 214, 214, 234, 243, 243, 247, 262, 262, 272, 313, 313, 401, 600, 600, 613, 613, 689, 696], "ζ = 9/8*": [53, 53, 80, 102, 102, 134, 218, 218, 234, 237, 238, 241, 264, 265, 275, 314, 314, 401, 599, 599, 613, 613, 689, 696], "ζ = 3/2": [58, 58, 87, 101, 101, 132, 220, 220, 234, 235, 236, 237, 265, 265, 276, 315, 315, 401, 599, 599, 612, 613, 689, 696]}}, "density_of_states": {"bin_width_cm-1": 40, "percent_of_modes": [1, 10, 11, 2, 0, 19, 19, 5, 6, 2, 0, 0, 0, 0, 2, 15, 3, 6]}, "mean_frequency_cm-1": 313, "mean_frequency_by_element_cm-1": {"Li": 319, "Os": 195, "F": 331}, "debye_temperature_of_the_mean_frequency_K": 600, "widest_gap_cm-1": 197, "branch_groups": [{"branches": 6, "range_cm-1": [0, 144], "kinetic_energy_percent": {"F": 66, "Os": 33}}, {"branches": 9, "range_cm-1": [208, 281], "kinetic_energy_percent": {"F": 89}}, {"branches": 3, "range_cm-1": [309, 401], "kinetic_energy_percent": {"Li": 80, "F": 18}}, {"branches": 6, "range_cm-1": [598, 696], "kinetic_energy_percent": {"F": 91}}], "zero_point_energy_meV_per_atom": 58.2, "vibrational_free_energy_meV_per_atom": {"50 K": 58, "100 K": 55, "200 K": 43, "298 K": 22, "600 K": -79, "1000 K": -269}, "vibrational_entropy_J_per_K_mol_atoms": {"50 K": 2.5, "100 K": 7.3, "200 K": 16.5, "298 K": 23.9, "600 K": 39.2, "1000 K": 51.5}, "isochoric_heat_capacity_J_per_K_mol_atoms": {"50 K": 4.3, "100 K": 9.9, "200 K": 16.7, "298 K": 20.0, "600 K": 23.4, "1000 K": 24.4}, "isochoric_specific_heat_at_298_K_J_per_g_K": 0.515, "mean_on_site_force_constant_N_per_m": {"Li": 43, "Os": 937, "F": 173}, "rms_displacement_along_one_axis_at_298_K_Å": {"Li": 0.142, "Os": 0.106, "F": 0.139}, "rms_displacement_along_one_axis_at_0_K_Å": {"Li": 0.091, "Os": 0.034, "F": 0.067}, "rms_displacement_by_axis_at_298_K_Å": {"Li": {"c": 0.137, "perpendicular to c": 0.145}, "Os": {"c": 0.098, "perpendicular to c": 0.109}, "F": {"c": 0.136, "perpendicular to c": 0.141}}}, "structure": {"cell": {"a": 5.052, "c": 13.583}, "sites": [["Li", "3a", 0, 0, 0], ["Os", "3b", 0, 0, 0.5], ["F", "18f", 0.0117, 0.3822, 0.2471]], "relaxed_in": "r²SCAN", "starting_structure": "a calculated one from the Materials Project"}, "ground_state": {"method": "r²SCAN", "program": "dft", "energy_above_hull_meV_per_atom": 0, "magnetic_order": "antiferromagnetic"}, "notes_on_the_results": {"notes": ["The zone's boundary is listed only where a wave doubles the cell. The softest mode there has 66% of its kinetic energy on Os and 32% on F, and moves the atoms mostly perpendicular to c.", "The forces are those of its calculated antiferromagnetic order at 0 K.", "The remaining notes are on the crystal's structure and ground state.", "Without a U, the gap in r²SCAN of a compound with moments on an open d shell can be several times too narrow."]}, "run_times": {"this_property": ["r²SCAN single point, 124 runs (spin-polarised): from 11 s (16 atoms, 108 k-points) to 45 s (32 atoms, 54 k-points) on 16 vCPUs (AMD EPYC), summing to 52 min.", "PBEsol+U single point (16 atoms, 54 k-points, spin-polarised): 11 s on 4 vCPUs (AMD EPYC).", "PBEsol+U single point (16 atoms, 192 k-points, spin-polarised): 15 s on 16 vCPUs (AMD EPYC).", "PBEsol+U relaxation (16 atoms, 54 k-points, spin-polarised, 7 steps): 10 s on 16 vCPUs (AMD EPYC).", "PBEsol+U single point with band energies, 2 runs (16 atoms, 192 k-points, spin-polarised): 20 s (bands at 156 k-points) and 20 s (bands at 69 k-points) on 16 vCPUs (AMD EPYC).", "PBEsol+U DFPT permittivity and Born charges with their ground state (16 atoms, 72 k-points, further k-points of its own for the field's response, spin-polarised): 24 s on 16 vCPUs (AMD EPYC).", "phonopy, phonon spectrum and thermal properties from given force constants (8 atoms): 5 s on 4 vCPUs (Intel Xeon).", "phonopy, phonon density of states from given force constants (8 atoms): 3 s on 4 vCPUs (Intel Xeon).", "phonopy, phonon dispersion from given force constants (8 atoms): 2 s on 4 vCPUs (Intel Xeon).", "Together these used 14 vCPU-hours."]}}